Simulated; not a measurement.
{"formula": "SrSe", "space_group": "R3m", "property": "band gap", "method": {"name": "HSE06, without phonons or spin–orbit coupling, but for the values that name the coupling", "program": "dft", "known_error": "In our tests on 150 semiconductors to which it gave 1 to 4 eV, HSE06 missed the measured gap by 0.3 eV on average, and was up to about 1 eV too narrow in ionic ones."}, "notes": ["In our tests on 16 gaps under 4 eV, HSE06 with the coupling was 0.2 eV narrower than measured on average, and it can be 1 eV narrower in an ionic crystal.", "Coordinates of k are in the reciprocal axes of the conventional cell."], "structure": {"cell": {"a": 4.324, "c": 22.713}, "sites": [["Sr", "3a", 0, 0, 0], ["Sr", "3a", 0, 0, 0.1693], ["Se", "3a", 0, 0, 0.4165], ["Se", "3a", 0, 0, 0.5859]], "relaxed_in": "r²SCAN+rVV10", "starting_structure": "a calculated one from the Alexandria database"}, "values": {"band_gap_eV": 3.18, "gap_type": "indirect", "valence_top_at": "Γ", "conduction_bottom_at": "zone-boundary point k = (0, 0.5, 1)", "least_direct_gap_eV": 3.53, "least_direct_gap_at": "Γ", "band_gap_with_spin_orbit_eV": 3.12}, "measured": ["Measured on SrSe (NaCl type, Fm-3m): band gap 3.81 eV (single crystal, 2 K, indirect, X conduction band to Γ valence band).", "Measured on SrSe (NaCl structure, Fm-3m): band gap 3.81 eV (2 K, indirect, X-Gamma).", "Measured on SrSe (NaCl type, Fm-3m): optical gap 3.73 eV (300 K, absorption edge).", "Measured on SrSe (phase not stated): smallest direct gap 4.47 eV (2 K, at X).", "Measured on SrSe (NaCl structure, Fm-3m): smallest direct gap 4.47 eV (2 K, at X)."], "ground_state": {"method": "r²SCAN+rVV10", "program": "dft", "energy_above_hull_meV_per_atom": 101, "band_gap_eV": 2.68, "magnetic_order": "none"}, "notes_on_the_results": {"notes": ["The gap with spin–orbit coupling is HSE06's, less the 0.06 eV that the coupling takes from the gap in r²SCAN on this structure.", "The remaining notes are on the crystal's structure and ground state.", "The crystal lies 101 meV per atom above another structure of this formula, a measured one (COD 9008729) in space group Fm-3m."]}, "run_times": {"this_property": ["HSE06 single point with band energies (4 atoms, 81 k-points, bands at 3 k-points): 17 s on 16 vCPUs (Intel Xeon).", "r²SCAN single point, 2 runs (4 atoms): 6 s (81 k-points) and 11 s (392 k-points) on 4 vCPUs (Intel Xeon).", "r²SCAN single point with band energies, 2 runs (4 atoms, 81 k-points): 7 s (bands at 8 k-points) and 12 s (bands at 68 k-points) on 4 vCPUs (Intel Xeon).", "r²SCAN+SOC single point with band energies (4 atoms, 81 k-points, with a search for the band edges over many further k-points): 15 s on 16 vCPUs (Intel Xeon).", "Together these used 11 vCPU-minutes.", "Of these, the runs added for a study of the band edges with spin–orbit coupling (methods run: r²SCAN, r²SCAN+SOC) used 6.4 vCPU-minutes.", "A calculation may also rest on runs that weren't added for it."]}}